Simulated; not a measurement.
{"formula": "RbNbNiS3", "space_group": "P2_1/m", "property": "optical response and colour of a metal", "method": {"name": "r²SCAN", "program": "dft", "known_error": "In our tests on 21 metals, its reflectance near 633 nm missed the measured one by 4 percentage points in the median, but by 19 to 28 in copper, TiN and AuAl₂, and in an earlier test by 38 in VN."}, "notes": ["The spectrum is that of independent particles, without local fields or spin–orbit coupling. The free electrons' damping isn't calculated, but taken as 0.1 eV. The transitions between bands are smeared by 0.1 eV, and their lifetimes, which would smooth peaks and dips, are left out.", "A reflectance is a flat surface's at normal incidence, and the colour is that of its mirror reflection in daylight. They and ε are means over polarisations. The film is free-standing and has that mean ε, and the sunlight is AM1.5G. The sphere is far smaller than the wavelength, and a value for a range is a mean over photon energy. The dip is the lowest clear local minimum from 390 to 750 nm, and its place is only rough."], "caution": "Some of these results are doubtful; see the notes after them.", "structure": {"cell": {"a": 8.667, "b": 3.562, "c": 9.335, "beta": 116}, "sites": [["Rb", "2e", 0.2619, 0.25, 0.2432], ["Ni", "2e", 0.4096, 0.25, 0.8896], ["Nb", "2e", 0.7987, 0.25, 0.3265], ["S", "2e", 0.3818, 0.25, 0.641], ["S", "2e", 0.7056, 0.25, 0.0456], ["S", "2e", 0.9757, 0.25, 0.6383]], "relaxed_in": "r²SCAN", "starting_structure": "a calculated one from the Open Quantum Materials Database"}, "values": {"unscreened_plasma_energy_of_free_electrons_eV": null, "polarisation_of_plasmon_and_onset": "none, as they are those of the mean ε", "lowest_plasmon_eV": null, "interband_onset_eV": null, "reflectance_percent": {"450 nm": 30, "550 nm": 29, "633 nm": 30, "650 nm": 29}, "permittivity_at_633_nm": {"ε1": 8.7, "ε2": 6.2}, "dip_in_reflectance": {"wavelength_nm": 480, "reflectance_percent": 26}, "interband_ε2": {"0.5 eV": 16, "0.75 eV": 6.0, "1 eV": 5.6, "1.25 eV": 3.7, "1.5 eV": 4.9, "2 eV": 6.7, "3 eV": 7.8, "5 eV": 4.6}, "colour_CIELAB": {"L*": 61, "a*": 4, "b*": -1, "C*": 4}, "sunlight_absorbed_by_an_opaque_piece_percent": 71, "daylight_through_a_10_nm_film_percent": 52, "width_of_hyperbolic_range_eV": 0.17, "absorption_of_a_small_sphere_in_water_um2_per_um3": {"400 to 700 nm": 9.9, "700 to 1350 nm": 4.5}, "mean_interband_ε2_from_800_to_2500_nm": 5.6}, "ground_state": {"method": "r²SCAN", "program": "dft", "energy_above_hull_meV_per_atom": 1, "magnetic_order": "none"}, "notes_on_the_results": {"notes": ["In this method it is a semimetal, whose few free carriers depend on how the Fermi level is smeared. Their plasma energy comes out about 0.3 eV (0.5 along b, 0.3 at 55° from c and 0.1 at 29° from a), which is too rough to count as a value, and the plasmon gets none either.", "Up to 8 eV, the mean ε₂ of the transitions between bands has local peaks of 7.3 at 2.1 eV, 7.8 at 3.0 eV and 8.2 at 5.9 eV. It is already over 1 at 0.3 eV, the lowest energy that is looked at, so no onset is given.", "At 633 nm, by axis, ε is 7.0 + 1.7i at 14° from a, 9.6 + 7.9i along b and 9.7 + 8.9i at 40° from c. Depending on the polarisation, the reflectance runs from 21 to 35%, a contrast of 14 points.", "Between 0.5 and 5 eV, a small sphere of it in water absorbs with its most prominent peak at 4.85 eV, where its cross-section for each volume is 38 μm² per μm³ and ε is 1.7 + 6.0i for the polarisation that absorbs most. The sphere's plasmon needs ε₁ near −3.5 and a small ε₂.", "From 0.54 eV to 0.71 eV the crystal is hyperbolic: ε₁ is negative for one polarisation and positive for another, and in both larger in size than ε₂. The loss matters least at 0.64 eV, where ε is −15 + 8.4i along b and 6.6 + 0.44i at 30° from a. Its lower end is set by the negative ε₁, and just beyond it ε is −29 + 30i along b. Its upper end is set by the negative ε₁, and just beyond it ε is −4.4 + 5.0i along b.", "The remaining notes are on the crystal's structure and ground state.", "The ground state's bands, in r²SCAN, touch or overlap only slightly, and that functional can close a real gap."]}, "run_times": {"this_property": ["r²SCAN single point with independent-particle optics (12 atoms, 240 k-points, 120-point k-mesh for the optics, 152 bands, k·p interpolation between the k-points): 56 s on 16 vCPUs (Intel Xeon)."]}}